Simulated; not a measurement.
{"formula": "Ca3Bi5", "space_group": "I-4m2", "property": "electric field gradients and quadrupole couplings", "method": {"name": "r²SCAN+rVV10", "program": "dft", "known_error": "In our tests on 74 crystals, 83 quadrupole couplings of various elements lay typically 10% from the measured ones, and within 25% four times in five, though small ones can be far off."}, "notes": ["The gradients are for atoms at rest. Vzz is the tensor's principal value of largest size. A coupling is the size of eQVzz/h, for the isotope's tabulated quadrupole moment Q (Stone, IAEA, INDC(NDS)-0833, 2021, and for Bi arXiv:2503.19488). A site's number counts its element's sites in the structure's order. The gradients are calculated with harder PAW data than usual, which can change the gradients at elements other than Bi by about a tenth.", "Spin–orbit coupling is left out, which can move the gradients at and beside Bi. In our tests it moved some heavy elements' by next to nothing, and Bi's in Bi₂Se₃ by over half."], "caution": "Some of these results are doubtful; see the notes after them.", "structure": {"cell": {"a": 4.763, "c": 21.458}, "sites": [["Ca", "2a", 0, 0, 0], ["Ca", "4f", 0, 0.5, 0.1396], ["Bi", "2b", 0, 0, 0.5], ["Bi", "4e", 0, 0, 0.2587], ["Bi", "4f", 0, 0.5, 0.6216]], "relaxed_in": "r²SCAN+rVV10", "starting_structure": "a calculated one from the Alexandria database"}, "values": {"sites": {"Ca1": {"Vzz_1e21_V_per_m2": 1.04, "asymmetry": 0.0, "isotope": "43Ca", "quadrupole_coupling_size_MHz": 1.03, "highest_NQR_line_MHz": 0.221}, "Ca2": {"Vzz_1e21_V_per_m2": -0.93, "asymmetry": 0.66, "isotope": "43Ca", "quadrupole_coupling_size_MHz": 0.917, "highest_NQR_line_MHz": 0.187}, "Bi1": {"Vzz_1e21_V_per_m2": 53.0, "asymmetry": 0.0, "Vzz_axis": "along c", "isotope": "209Bi", "quadrupole_coupling_size_MHz": 541, "highest_NQR_line_MHz": 90.1}, "Bi2": {"Vzz_1e21_V_per_m2": 58.7, "asymmetry": 0.16, "Vzz_axis": "at right angles to c", "isotope": "209Bi", "quadrupole_coupling_size_MHz": 599, "highest_NQR_line_MHz": 99.6}, "Bi3": {"Vzz_1e21_V_per_m2": -71.2, "asymmetry": 0.94, "Vzz_axis": "at right angles to c", "isotope": "209Bi", "quadrupole_coupling_size_MHz": 726, "highest_NQR_line_MHz": 112}}}, "ground_state": {"method": "r²SCAN+rVV10", "program": "dft", "energy_above_hull_meV_per_atom": 90, "magnetic_order": "none"}, "notes_on_the_results": {"notes": ["By Löwdin's projections, Bi1's p orbital along the axis of Vzz holds 1.07 electrons, and the two across it 1.32 each on average; Bi2's p orbital along the axis of Vzz holds 0.93 electrons, and the two across it 1.18 each on average; Bi3's p orbital along the axis of Vzz holds 1.41 electrons, and the two across it 1.06 each on average. These counts move charge from anions to cations, so they compare only between sites with like neighbours, and to about 0.03 electron. In our tests such counts followed large changes of a gradient, but not always those of about 10%.", "At Ca1 and Ca2, a coarser mesh of k-points may change the gradient by up to a quarter, or by 0.04 × 10²¹ V/m² where it is small.", "Where the asymmetry is near 1, Vzz's sign and axis say little."]}, "run_times": {"this_property": ["r²SCAN+rVV10 single point with electric field gradients, 2 runs (8 atoms, 800 eV cutoff): 30 s (800 k-points) and 73 s (1,728 k-points) on 16 vCPUs (AMD EPYC).", "r²SCAN+rVV10 single point (8 atoms, 512 k-points): 54 s on 4 vCPUs (AMD EPYC).", "Together these used 31 vCPU-minutes."]}}